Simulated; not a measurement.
{"formula": "TlCuCrCl6", "space_group": "C2", "property": "refractive index and optical absorption", "method": {"name": "r²SCAN+U+rVV10 by independent particles, moved to HSE06's gap, without excitons, local fields, phonons or spin–orbit coupling", "program": "dft", "known_error": "We have no test on magnets, and in our tests on 54 other crystals with direct gaps over 1.2 eV, it missed the refractive index measured below the gap by 3% on average."}, "notes": ["The onsets share the error of HSE06's gap. In our tests on 44 magnetic insulators of 3d metals, HSE06 missed the measured gap, mostly an edge of absorption, by 0.7 eV on average, and was usually too wide.", "The remaining notes are on the crystal's structure and ground state.", "r²SCAN binds monovalent Cu in halides too weakly against divalent Cu and the metal, by 0.3 to 0.5 eV for each Cu atom in our tests against measurement. So it makes the real CuCl, CuBr and CuI unstable, and halides with less Cu too stable.", "r²SCAN+U+rVV10 can choose the wrong magnetic order, or give one to a crystal that really has none."], "caution": "Some of these results are doubtful; see the notes after them.", "values": {"refractive_index_at_long_wavelengths": 1.98, "electronic_permittivity": 3.9, "refractive_index_at_589_nm": 2.13, "refractive_index_at_589_nm_by_polarisation": {"at 36° from a": 2.01, "along b": 2.15, "at 39° from c": 2.23}, "birefringence_at_long_wavelengths": 0.113, "birefringence_at_589_nm": 0.213, "abbe_number": null, "onset_of_direct_absorption_at_1_per_μm_eV": 2.32, "onset_above_band_gap_eV": 0.05, "onset_of_direct_absorption_at_10_per_μm_eV": 2.42, "direct_absorption_at_589_nm_per_μm": 0, "efficiency_of_an_ideal_solar_cell_0.5_μm_thick_by_direct_absorption_percent": 15.1}, "structure": {"cell": {"a": 6.417, "b": 10.386, "c": 6.961, "beta": 92.99}, "sites": [["Tl", "2a", 0, 0, 0], ["Cu", "2b", 0, 0.3196, 0.5], ["Cr", "2b", 0, 0.6567, 0.5], ["Cl", "4c", 0.1252, 0.4831, 0.6977], ["Cl", "4c", 0.1613, 0.8003, 0.7147], ["Cl", "4c", 0.1912, 0.1656, 0.6723]], "relaxed_in": "r²SCAN+U+rVV10 (U = 1 eV on Cr)", "starting_structure": "a calculated one from the Alexandria database"}, "ground_state": {"method": "r²SCAN+U+rVV10", "program": "dft", "energy_above_hull_meV_per_atom": 54, "magnetic_order": "antiferromagnetic"}, "notes_on_the_results": {"notes": ["Every transition is moved up by 1.47 eV, which makes the least direct gap 2.30 eV, as in HSE06. The band gap in HSE06 is 2.27 eV, and without phonons nothing is absorbed between the two.", "The transition across r²SCAN+U+rVV10's least direct gap is weak: its Kane energy 2|p|²/m is 0.03 eV, as a mean over polarisations. No transition at that point up to 3.0 eV higher has a mean Kane energy of 1 eV.", "The polarisations' onsets lie close together: their spread, from where one reaches 1 per μm to where all do, is 0.05 eV.", "Up to 9 eV, the mean ε₂, smoothed by 0.1 eV, has 5 peaks, of which the lowest in energy and the most prominent are 1.3 at 2.7 eV, 1.7 at 4.4 eV, 3.3 at 6.2 eV and 3.7 at 7.3 eV.", "The mean index rises by 0.1041 from 656 to 486 nm, for an Abbe number of 10.9, which doesn't count, since the crystal absorbs at or near those wavelengths.", "Sunlight (AM1.5G) offers 9.4 mA/cm² above the band gap of 2.27 eV, of which a film 500 nm thick on a mirror, with no reflection at its front, absorbs 8.3. With only the radiative loss of a perfect absorber with that gap, a film's efficiency would be 15.1%. That is as uncertain as the absorption near the edge.", "The shift exceeds the gap that it corrects, so the strength of the absorption near the edge is uncertain. Where that absorption is strong, the index is uncertain too, even at long wavelengths. In a magnet one shift for all transitions is crude, and those within an ion's own shell, which colour many such crystals, are missing. If p, d or f levels of Tl form a band edge, spin–orbit coupling mixes them, which can brighten a weak or forbidden transition, though not one that parity forbids.", "The remaining notes are on the crystal's structure and ground state.", "The crystal's relaxation began in space group P312 with 9 atoms in the primitive cell, and didn't keep that symmetry.", "The crystal has moments on Cu, which has no U, and in our tests on such compounds the gap in r²SCAN+U+rVV10 was typically a third of HSE06's."]}, "run_times": {"this_property": ["HSE06 single point with band energies (18 atoms, 24 k-points, bands at 4 k-points, spin-polarised): 96 s on 16 vCPUs (Intel Xeon).", "r²SCAN+U+rVV10 single point with independent-particle optics (18 atoms, 96 k-points, 182 bands, k·p interpolation between the k-points, spin-polarised): 2.2 min on 16 vCPUs (Intel Xeon).", "r²SCAN+U+rVV10 single point with independent-particle optics (18 atoms, 96 k-points, 1 k-point for the optics, 38 empty bands, spin-polarised): 2.5 min on 16 vCPUs (Intel Xeon).", "Together these used 1.7 vCPU-hours."]}}